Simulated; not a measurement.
{"formula": "Tl2CrCl5", "space_group": "P4/mmm", "property": "Bader charges", "method": {"name": "r²SCAN+U+rVV10 (U = 1 eV on Cr), with Bader's analysis of the density", "program": "our DFT code", "known_error": "In our tests on over 100 crystals, our DFT code's and VASP's mean charges of an element differed by 0.01 e in the median, and by about 0.3 e at most, in perchlorates, where our DFT code's match a calculation with all the electrons."}, "notes": ["A Bader charge is not an oxidation state: in a salt it's usually smaller, and in an alloy it also counts how the atoms share the space.", "Our own script averages the atoms' charges, and gives any maximum of the density on a bond between two like atoms of a non-metal or metalloid to those atoms.", "The values leave out spin–orbit coupling.", "The remaining notes are on the crystal's structure and ground state.", "In our tests on five chlorides and bromides, the gap in r²SCAN with a U was up to 1.5 eV too narrow.", "r²SCAN+U+rVV10 can choose the wrong magnetic order, or give one to a crystal that really has none."], "values": {"mean_charges_e": {"Tl": 0.79, "Cr": 1.66, "Cl": -0.65}, "mean_basin_volumes_Å3": {"Tl": 31.0, "Cr": 8.9, "Cl": 27.8}}, "structure": {"cell": {"a": 6.885, "c": 4.688}, "sites": [["Tl", "2e", 0, 0.5, 0.5], ["Cr", "1a", 0, 0, 0], ["Cl", "1b", 0, 0, 0.5], ["Cl", "4j", 0.2405, 0.2405, 0]], "relaxed_in": "r²SCAN+U+rVV10 (U = 1 eV on Cr)", "starting_structure": "a calculated one, made by putting other elements into a structure from the Materials Project or the Crystallography Open Database and relaxing it with the learned potential PET-OMat"}, "ground_state": {"method": "r²SCAN+U+rVV10", "program": "our DFT code", "energy_above_hull_meV_per_atom": 53, "magnetic_order": "antiferromagnetic"}, "notes_on_the_results": {"notes": ["The basins leave out 6% of the cell, where the density is under 0.001 electrons per bohr³."]}, "run_times": {"this_property": ["Our DFT code, r²SCAN+U+rVV10 single point with Bader charges (16 atoms, 96 k-points, spin-polarised): 21 s on 16 vCPUs (Intel Xeon)."]}}